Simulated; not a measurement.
{"formula": "La2CoGa2", "space_group": "P-1", "property": "magnetic moments under pressure", "method": {"name": "r²SCAN, from cells of slightly less and more volume with the shape and atoms relaxed, at 0 K", "program": "dft", "known_error": "In our tests of r²SCAN on three strongly magnetic metals, the net moment's fall with pressure was within 12% of the measured one in two of them, but three times too small in YFe₂, and in 29 crystals whose d ln m/d ln V was 1 or more, another meta-GGA found no magnetic order in half, and typically differed by a factor of two in the rest."}, "notes": ["The remaining notes are on the crystal's structure and ground state.", "r²SCAN puts the magnetic metals Cr, Fe and Co too low in energy beside many of their compounds, so one that has been made can seem unstable, most of all where that element is among its competing phases."], "caution": "The crystal's structure or ground state is in some doubt; see the notes after the results.", "values": {"log_moment_slope_with_log_volume": 5.98, "hydrostatic_bulk_modulus_GPa": 51.0}, "structure": {"cell": {"a": 6.256, "b": 7.359, "c": 10.956, "alpha": 80.05, "beta": 84, "gamma": 72.54}, "sites": [["La", "2i", 0.1669, 0.0482, 0.1199], ["La", "2i", 0.205, 0.5456, 0.1158], ["La", "2i", 0.3043, 0.1385, 0.6373], ["La", "2i", 0.3091, 0.6351, 0.6487], ["Co", "2i", 0.3297, 0.2142, 0.2961], ["Co", "2i", 0.3358, 0.7202, 0.2977], ["Ga", "2i", 0.1443, 0.985, 0.4095], ["Ga", "2i", 0.1464, 0.4883, 0.4059], ["Ga", "2i", 0.3738, 0.275, 0.8854], ["Ga", "2i", 0.3904, 0.8423, 0.8872]], "relaxed_in": "r²SCAN", "starting_structure": "a calculated one from the Alexandria database"}, "ground_state": {"method": "r²SCAN", "program": "dft", "energy_above_hull_meV_per_atom": 112, "magnetic_order": "antiferromagnetic"}, "notes_on_the_results": {"notes": ["With 2% less and more volume (steps of 0.02 in ln V), and the shape and atoms relaxed, in the same magnetic order, the pressure changes by +1.06 and −0.98 GPa, which is a bulk modulus of 51.0 GPa. Each 1% of volume changes a by 0.29%, b by 0.48% and c by 0.27%, and the angles too.", "The integral of the spin density's size, which is 0.31 μB per atom, changes by −13.21% when squeezed and by +10.73% when stretched, so d ln m/d ln V is 5.98.", "The remaining notes are on the crystal's structure and ground state.", "The crystal's relaxation began in space group C2/m with 10 atoms in the primitive cell, and didn't keep that symmetry.", "DFT often gives a metal weak moments that the real one lacks, so this one's may not be real.", "Against the structure on which the magnetic orders were first compared, the lowest one's relaxation strains the crystal by up to 1.1% and shifts atoms by up to 0.28 Å."]}, "run_times": {"this_property": ["r²SCAN relaxation in a fixed cell, 11 runs (40 atoms, 96 k-points, spin-polarised): from 4.4 min to 11 min (both of those: 3 steps) on 16 vCPUs, summing to 80 min."]}}